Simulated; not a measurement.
{"formula": "Ba6PtTi5O18", "space_group": "P3m1", "property": "refractive index and optical absorption", "method": {"name": "r²SCAN by independent particles, moved to HSE06's gap, without excitons, local fields, phonons or spin–orbit coupling", "program": "dft", "known_error": "In our tests on 54 crystals with direct gaps over 1.2 eV, it missed the refractive index measured below the gap by 3% on average, while Abbe numbers were about a quarter too high, and absorption near the edge was often only half the measured."}, "notes": ["If p, d or f levels of Pt form a band edge, spin–orbit coupling mixes them, which can brighten a weak or forbidden transition, though not one that parity forbids, and can shrink the spread between polarisations.", "If this gap lies between the filled and the empty d levels of Pt, excitations within that shell can absorb light far below it.", "The onsets share the error of HSE06's gap. We have no test on such crystals, and in our tests on nine compounds of Pd, Pt or Ir without moments, none an oxide, fluoride or chloride, HSE06 missed the measured gap by 0.3 eV on average, either way.", "The remaining notes are on the crystal's structure and ground state.", "In our tests on compounds of Rh, Ir, Pd, Pt or Au with oxygen or a halogen, the gap in r²SCAN was typically 30 to 50% narrower than HSE06's, which may itself be too wide.", "With spin–orbit coupling a gap in r²SCAN is usually too narrow, so it needn't be nearer the real one than the gap without."], "caution": "Some of these results are doubtful; see the notes after them.", "structure": {"cell": {"a": 5.732, "c": 14.091}, "sites": [["Ba", "1a", 0, 0, 0], ["Ba", "1a", 0, 0, 0.3074], ["Ba", "1b", "1/3", "2/3", 0.1535], ["Ba", "1b", "1/3", "2/3", 0.6533], ["Ba", "1c", "2/3", "1/3", 0.4965], ["Ba", "1c", "2/3", "1/3", 0.8077], ["Pt", "1a", 0, 0, 0.7487], ["Ti", "1a", 0, 0, 0.5526], ["Ti", "1b", "1/3", "2/3", 0.3987], ["Ti", "1b", "1/3", "2/3", 0.9012], ["Ti", "1c", "2/3", "1/3", 0.0541], ["Ti", "1c", "2/3", "1/3", 0.2448], ["O", "3d", 0.1664, 0.8336, 0.4882], ["O", "3d", 0.1707, 0.8293, 0.8313], ["O", "3d", 0.4973, 0.5027, 0.3281], ["O", "3d", 0.5, 0.5, 0.9908], ["O", "3d", 0.8161, 0.1839, 0.1596], ["O", "3d", 0.8487, 0.1513, 0.6566]], "relaxed_in": "r²SCAN", "starting_structure": "a calculated one from the Materials Project"}, "values": {"refractive_index_at_long_wavelengths": 2.21, "electronic_permittivity": 4.9, "refractive_index_at_589_nm": 2.29, "refractive_index_at_589_nm_by_polarisation": {"across c": 2.28, "along c": 2.3}, "birefringence_at_long_wavelengths": 0.008, "birefringence_at_589_nm": 0.011, "abbe_number": 22, "onset_of_direct_absorption_at_1_per_μm_eV": 3.75, "onset_above_band_gap_eV": 0.21, "onset_of_direct_absorption_at_10_per_μm_eV": 4.32, "direct_absorption_at_589_nm_per_μm": 0, "efficiency_of_an_ideal_solar_cell_0.5_μm_thick_by_direct_absorption_percent": 0.4}, "ground_state": {"method": "r²SCAN", "program": "dft", "energy_above_hull_meV_per_atom": 0, "magnetic_order": "none"}, "notes_on_the_results": {"notes": ["Every transition is moved up by 1.24 eV, which makes the least direct gap 3.70 eV, as in HSE06. The band gap in HSE06 is 3.54 eV, and without phonons nothing is absorbed between the two.", "The transition across r²SCAN's least direct gap, at L, is forbidden or nearly so: its Kane energy 2|p|²/m is under 0.01 eV. The first transition at that point whose mean Kane energy is 1 eV or more lies 1.61 eV higher.", "Some polarisation reaches 1 per μm at 3.74 eV, and at 3.94 eV all of them do, a spread of 0.21 eV. By axis, it is first reached at 3.94 eV across c and 3.74 eV along c.", "Up to 11 eV, the mean ε₂, smoothed, has peaks of 6.1 at 6.0 eV, 5.4 at 7.4 eV and 4.5 at 10.1 eV.", "Spin–orbit coupling, which is left out, narrows the least direct gap by 0.16 eV, and may move the onsets by as much."]}, "run_times": {"this_property": ["HSE06 single point with band energies (30 atoms, 36 k-points, bands at 3 k-points): 1.8 min on 16 vCPUs (AMD EPYC).", "r²SCAN single point with independent-particle optics, 2 runs (30 atoms, 50 k-points): 2.2 min (1 k-point for the optics, 103 empty bands) and 54 min (147 empty bands) on 4 vCPUs (AMD EPYC).", "Together these used 4.2 vCPU-hours."]}}